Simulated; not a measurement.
{"material": "amorphous AlBN₂ on InGaAs₂", "family": "amorphous insulators on silicon, germanium and other cubic channels", "design": {"channel": "InGaAs2", "host": "B", "guest": "Al", "share": 0.5, "nitrogen": 1}, "what": "one cell of amorphous AlBN₂", "formula": "Al37B37N74", "method": "Quenched from the melt with the learned potential PET-MAD, which also gave the vibrations, and relaxed with its cell in r²SCAN (our DFT code). The gap with vibrations is from one snapshot, so its difference from the gap at rest is noisy. A gap is at Γ. It passes over one filled level for every 20 anions, and up to as many empty ones that are spread over fewer than ten atoms. The optical permittivity is from r²SCAN in VASP.", "check_against_measurements": {"summary": "This method failed its check, against internal photoemission from one group on 12 channels and photoemission from seven groups on silicon. Between channels, a change in the insulator's conduction edge over the channel's valence edge was 0.68 eV off (root mean square), where 0.5 was allowed and predicting no change gives 0.70. A change of insulator was 0.69 eV off for electrons, against 0.64, and 0.87 for holes, against 0.92. Without silica, both were about twice as far off as predicting no change. Against internal photoemission, the conduction edges of insulators other than silica lay 0.5 eV too low on silicon, on average, and 0.5 eV too high on germanium. Barriers for holes were 0.7 eV too high on average, and Al₂O₃'s and HfO₂'s on silicon 0.9 to 2.3 eV too high. Nine of the alloy channels weren't compared, SiGe among them. The channel's gap, which the barrier for electrons subtracts, is unchecked, as are the density, the permittivity and the bonds.", "properties": {}}, "caveats": ["By our own rule, a cell is partly crystallised if its cations' strongest Bragg peak is over half a perfect crystal's. Glassy ones have 0.15 to 0.4 of it, and some lie between.", "The hybrid's gaps of these glasses can miss those of real films by about 2 eV either way. Silica's is 9.9 eV against a measured 8.9 (Afanas'ev and Stesmans, 2000)."], "quench_ps": 13.8, "partly_crystallised": false, "density_g_cm3": 2.506, "optical_permittivity_zz": 3.847, "gap_ev": {"r2scan": 3.015, "hse06": 3.881, "dielectric_dependent_pbe0": 4.707, "dielectric_dependent_pbe0_with_vibrations": 4.342}, "cations": {"Al": {"anions_around": 4.108, "median_bond_angstrom": 1.902}, "B": {"anions_around": 2.892, "median_bond_angstrom": 1.459}}, "largest_force_left_ev_angstrom": 0.034, "structure_from_learned_potential": {"lattice_angstrom": [[11.761, 0.0, 0.0], [0.0, 11.761, 0.0], [0.0, 0.0, 11.761]], "sites_fractional": [["N", 0.1181, 0.7674, 0.99], ["B", 0.631, 0.3916, 0.5916], ["Al", 0.7863, 0.0045, 0.7736], ["N", 0.8951, 0.1224, 0.1132], ["B", 0.4219, 0.1082, 0.7014], ["B", 0.9273, 0.8433, 0.4744], ["Al", 0.4443, 0.2875, 0.5613], ["Al", 0.8929, 0.3734, 0.3679], ["Al", 0.877, 0.3991, 0.6028], ["N", 0.2493, 0.7217, 0.518], ["Al", 0.5303, 0.2304, 0.3155], ["N", 0.4053, 0.5792, 0.3692], ["Al", 0.343, 0.0165, 0.3929], ["N", 0.3848, 0.1757, 0.1191], ["Al", 0.9931, 0.6279, 0.667], ["Al", 0.1101, 0.0637, 0.8555], ["B", 0.2134, 0.788, 0.9292], ["B", 0.3713, 0.2417, 0.8989], ["N", 0.8598, 0.2204, 0.3551], ["N", 0.8825, 0.881, 0.8281], ["N", 0.3611, 0.7779, 0.3531], ["Al", 0.3474, 0.9609, 0.8826], ["B", 0.7727, 0.1401, 0.327], ["N", 0.1032, 0.1451, 0.1178], ["N", 0.5304, 0.802, 0.0496], ["Al", 0.8009, 0.747, 0.8434], ["N", 0.77, 0.7085, 0.152], ["Al", 0.9837, 0.2145, 0.2265], ["Al", 0.394, 0.6655, 0.8175], ["N", 0.5506, 0.3185, 0.1472], ["Al", 0.8831, 0.9757, 0.1903], ["N", 0.2715, 0.2916, 0.9485], ["Al", 0.1244, 0.8149, 0.5657], ["N", 0.3656, 0.5532, 0.9376], ["B", 0.4374, 0.083, 0.1839], ["B", 0.0062, 0.097, 0.0573], ["B", 0.7969, 0.6043, 0.7194], ["Al", 0.5332, 0.9144, 0.7808], ["N", 0.2805, 0.3048, 0.5863], ["N", 0.9877, 0.6554, 0.2009], ["N", 0.9827, 0.3777, 0.4938], ["N", 0.7904, 0.0517, 0.9309], ["N", 0.1979, 0.9451, 0.6178], ["B", 0.5371, 0.5094, 0.6457], ["N", 0.4845, 0.2548, 0.9482], ["N", 0.4917, 0.1426, 0.6083], ["N", 0.7161, 0.704, 0.7144], ["B", 0.5525, 0.4473, 0.1699], ["N", 0.5582, 0.7206, 0.2974], ["Al", 0.2457, 0.1627, 0.04], ["N", 0.4476, 0.0917, 0.3093], ["B", 0.5906, 0.775, 0.9465], ["N", 0.7021, 0.2057, 0.0426], ["B", 0.7971, 0.1328, 0.028], ["B", 0.3371, 0.8059, 0.4714], ["N", 0.6566, 0.9426, 0.6891], ["Al", 0.1315, 0.0257, 0.2342], ["Al", 0.5101, 0.4725, 0.3996], ["B", 0.7679, 0.932, 0.3996], ["N", 0.8525, 0.5613, 0.6175], ["N", 0.0275, 0.9959, 0.731], ["B", 0.6775, 0.2991, 0.118], ["Al", 0.5819, 0.0061, 0.2832], ["N", 0.6726, 0.7218, 0.4787], ["N", 0.2011, 0.731, 0.2346], ["N", 0.6447, 0.1836, 0.7896], ["N", 0.31, 0.8026, 0.8754], ["Al", 0.1326, 0.6662, 0.1059], ["N", 0.1286, 0.5589, 0.6121], ["N", 0.2799, 0.6182, 0.7164], ["B", 0.8789, 0.9596, 0.9438], ["Al", 0.5924, 0.6933, 0.1527], ["N", 0.8629, 0.8806, 0.0523], ["Al", 0.0467, 0.3522, 0.8015], ["N", 0.6595, 0.1428, 0.3031], ["N", 0.9663, 0.3761, 0.2156], ["N", 0.6036, 0.475, 0.2749], ["Al", 0.1049, 0.4626, 0.4848], ["N", 0.5097, 0.9929, 0.1429], ["N", 0.5376, 0.7621, 0.8318], ["Al", 0.9332, 0.1038, 0.4322], ["B", 0.595, 0.684, 0.7517], ["B", 0.2325, 0.6436, 0.6097], ["Al", 0.7086, 0.8171, 0.5946], ["Al", 0.0732, 0.4886, 0.2248], ["N", 0.2449, 0.1292, 0.4513], ["N", 0.0281, 0.8081, 0.4373], ["Al", 0.0279, 0.8785, 0.0477], ["N", 0.0157, 0.4867, 0.8774], ["N", 0.8262, 0.8853, 0.5029], ["N", 0.39, 0.9859, 0.7237], ["N", 0.3742, 0.9102, 0.5163], ["Al", 0.0578, 0.7823, 0.2848], ["B", 0.8746, 0.6716, 0.181], ["N", 0.4788, 0.3246, 0.4205], ["N", 0.9158, 0.3127, 0.7303], ["N", 0.2522, 0.944, 0.2836], ["B", 0.276, 0.8263, 0.2769], ["N", 0.9076, 0.474, 0.0319], ["N", 0.2372, 0.0435, 0.9398], ["N", 0.7576, 0.3816, 0.1675], ["N", 0.0026, 0.0131, 0.9656], ["Al", 0.2417, 0.2765, 0.7427], ["B", 0.7204, 0.4525, 0.2721], ["Al", 0.2469, 0.4458, 0.9403], ["N", 0.732, 0.335, 0.6013], ["Al", 0.6406, 0.0977, 0.6438], ["N", 0.5117, 0.9854, 0.926], ["B", 0.2038, 0.5237, 0.7165], ["B", 0.1001, 0.0126, 0.6317], ["Al", 0.9736, 0.1608, 0.6835], ["N", 0.8168, 0.1087, 0.6581], ["N", 0.5238, 0.3843, 0.6687], ["B", 0.4687, 0.2534, 0.0728], ["Al", 0.6083, 0.1267, 0.9364], ["B", 0.98, 0.8803, 0.7472], ["B", 0.2615, 0.222, 0.5145], ["N", 0.1326, 0.5085, 0.0666], ["N", 0.526, 0.5454, 0.0967], ["N", 0.5183, 0.5984, 0.7222], ["B", 0.4453, 0.547, 0.016], ["B", 0.7794, 0.7898, 0.0565], ["B", 0.4486, 0.6865, 0.3383], ["B", 0.0293, 0.4853, 0.0007], ["N", 0.8384, 0.5923, 0.836], ["N", 0.6039, 0.5019, 0.538], ["B", 0.3203, 0.9471, 0.621], ["N", 0.0157, 0.7812, 0.6824], ["B", 0.123, 0.1184, 0.4448], ["N", 0.6607, 0.8968, 0.3612], ["Al", 0.5254, 0.2819, 0.7893], ["N", 0.1536, 0.5137, 0.3515], ["N", 0.1048, 0.2034, 0.7778], ["B", 0.6297, 0.7764, 0.3798], ["N", 0.7938, 0.4922, 0.3616], ["Al", 0.2595, 0.6279, 0.3593], ["N", 0.1977, 0.4245, 0.7838], ["Al", 0.7333, 0.5792, 0.4811], ["N", 0.063, 0.1209, 0.3399], ["Al", 0.7739, 0.2479, 0.7236], ["N", 0.0513, 0.0947, 0.5475], ["N", 0.3794, 0.2032, 0.7782], ["N", 0.0266, 0.9123, 0.2015], ["B", 0.9005, 0.5153, 0.9087], ["N", 0.8333, 0.0177, 0.3373], ["N", 0.7095, 0.7694, 0.9595], ["B", 0.5169, 0.9246, 0.0425], ["B", 0.874, 0.4093, 0.1322]]}, "structure_after_r2scan": {"lattice_angstrom": [[12.043, -0.119, 0.006], [-0.119, 11.603, -0.02], [0.006, -0.02, 11.545]], "sites_fractional": [["N", 0.1153, 0.7707, 0.9797], ["B", 0.6354, 0.3892, 0.5918], ["Al", 0.7833, 0.9994, 0.7724], ["N", 0.8987, 0.1237, 0.1107], ["B", 0.4246, 0.107, 0.7011], ["B", 0.9282, 0.84, 0.478], ["Al", 0.4458, 0.2884, 0.5632], ["Al", 0.8939, 0.3745, 0.3656], ["Al", 0.8753, 0.3984, 0.6039], ["N", 0.2444, 0.7226, 0.5158], ["Al", 0.5371, 0.2351, 0.3202], ["N", 0.405, 0.5803, 0.3683], ["Al", 0.3392, 0.0232, 0.3913], ["N", 0.3868, 0.1724, 0.1173], ["Al", 0.9972, 0.6139, 0.6982], ["Al", 0.1088, 0.0609, 0.8539], ["B", 0.2128, 0.7909, 0.9232], ["B", 0.3798, 0.2421, 0.9004], ["N", 0.8633, 0.2202, 0.3521], ["N", 0.8788, 0.8764, 0.8256], ["N", 0.3563, 0.78, 0.3475], ["Al", 0.3472, 0.9608, 0.883], ["B", 0.7738, 0.141, 0.3291], ["N", 0.1028, 0.1481, 0.1126], ["N", 0.5306, 0.8005, 0.0537], ["Al", 0.7916, 0.7437, 0.8447], ["N", 0.7709, 0.7054, 0.1558], ["Al", 0.9852, 0.2155, 0.224], ["Al", 0.3959, 0.6645, 0.8167], ["N", 0.5557, 0.3145, 0.1534], ["Al", 0.887, 0.9737, 0.1903], ["N", 0.2783, 0.2902, 0.9431], ["Al", 0.1207, 0.8099, 0.5709], ["N", 0.367, 0.5528, 0.941], ["B", 0.4404, 0.0832, 0.1872], ["B", 0.0062, 0.0977, 0.0531], ["B", 0.7889, 0.6001, 0.7197], ["Al", 0.5305, 0.9139, 0.7806], ["N", 0.2883, 0.3033, 0.6], ["N", 0.9864, 0.6539, 0.194], ["N", 0.9809, 0.3784, 0.4943], ["N", 0.7932, 0.049, 0.9296], ["N", 0.1953, 0.9473, 0.6226], ["B", 0.5416, 0.508, 0.6446], ["N", 0.4896, 0.2606, 0.9511], ["N", 0.4955, 0.1427, 0.6088], ["N", 0.7111, 0.701, 0.7126], ["B", 0.5598, 0.4455, 0.1699], ["N", 0.554, 0.7289, 0.3004], ["Al", 0.2476, 0.1599, 0.0385], ["N", 0.4507, 0.0957, 0.3142], ["B", 0.5894, 0.7761, 0.9489], ["N", 0.7032, 0.1993, 0.0463], ["B", 0.7983, 0.1298, 0.0273], ["B", 0.3307, 0.8079, 0.4684], ["N", 0.6534, 0.9408, 0.6885], ["Al", 0.1311, 0.0282, 0.2306], ["Al", 0.5148, 0.4794, 0.3994], ["B", 0.7698, 0.9317, 0.4054], ["N", 0.8542, 0.5601, 0.6236], ["N", 0.0236, 0.9927, 0.7283], ["B", 0.6807, 0.2963, 0.1196], ["Al", 0.5813, 0.0085, 0.2937], ["N", 0.6789, 0.7172, 0.4758], ["N", 0.1983, 0.7328, 0.2288], ["N", 0.6453, 0.1827, 0.791], ["N", 0.3118, 0.8002, 0.8757], ["Al", 0.1343, 0.6698, 0.0965], ["N", 0.1279, 0.5582, 0.6162], ["N", 0.2852, 0.615, 0.713], ["B", 0.8793, 0.9574, 0.9417], ["Al", 0.5931, 0.6905, 0.1569], ["N", 0.8645, 0.8778, 0.0525], ["Al", 0.0458, 0.3558, 0.7959], ["N", 0.6619, 0.146, 0.3156], ["N", 0.965, 0.3775, 0.2098], ["N", 0.6119, 0.4801, 0.2746], ["Al", 0.0965, 0.471, 0.482], ["N", 0.5147, 0.9947, 0.1485], ["N", 0.5374, 0.7614, 0.8333], ["Al", 0.9358, 0.1041, 0.4304], ["B", 0.5928, 0.6837, 0.75], ["B", 0.2319, 0.6431, 0.6092], ["Al", 0.7086, 0.8164, 0.593], ["Al", 0.0676, 0.4942, 0.2181], ["N", 0.2414, 0.1353, 0.4518], ["N", 0.0264, 0.8059, 0.4391], ["Al", 0.0256, 0.8769, 0.0438], ["N", 0.0037, 0.5135, 0.8523], ["N", 0.8306, 0.884, 0.5076], ["N", 0.3895, 0.9839, 0.7232], ["N", 0.3651, 0.9144, 0.5134], ["Al", 0.0578, 0.7801, 0.2838], ["B", 0.8739, 0.6684, 0.1822], ["N", 0.4779, 0.3305, 0.4211], ["N", 0.9146, 0.3111, 0.7339], ["N", 0.2514, 0.9501, 0.2781], ["B", 0.2731, 0.8307, 0.2705], ["N", 0.9126, 0.4611, 0.0154], ["N", 0.2337, 0.0384, 0.9373], ["N", 0.7605, 0.3838, 0.1619], ["N", 0.0005, 0.0119, 0.9618], ["Al", 0.2434, 0.2744, 0.7599], ["B", 0.7258, 0.4564, 0.2706], ["Al", 0.2483, 0.4468, 0.9434], ["N", 0.733, 0.3318, 0.6017], ["Al", 0.6402, 0.0976, 0.6421], ["N", 0.5084, 0.9861, 0.9284], ["B", 0.2055, 0.5227, 0.7166], ["B", 0.0981, 0.0129, 0.6309], ["Al", 0.9701, 0.1567, 0.6863], ["N", 0.8166, 0.1065, 0.6582], ["N", 0.5303, 0.383, 0.6709], ["B", 0.4726, 0.2525, 0.0761], ["Al", 0.6064, 0.1252, 0.9392], ["B", 0.9777, 0.8747, 0.7476], ["B", 0.2626, 0.2231, 0.5239], ["N", 0.1275, 0.512, 0.0509], ["N", 0.5309, 0.5414, 0.0947], ["N", 0.5154, 0.5991, 0.7177], ["B", 0.4488, 0.5448, 0.016], ["B", 0.7785, 0.7889, 0.0589], ["B", 0.4461, 0.6907, 0.337], ["B", 0.0268, 0.4958, 0.9806], ["N", 0.8114, 0.5835, 0.8428], ["N", 0.6113, 0.5005, 0.5384], ["B", 0.3149, 0.9485, 0.6211], ["N", 0.0185, 0.7729, 0.6913], ["B", 0.1222, 0.1234, 0.444], ["N", 0.659, 0.9025, 0.3767], ["Al", 0.53, 0.2805, 0.7913], ["N", 0.1499, 0.5178, 0.346], ["N", 0.1017, 0.205, 0.7811], ["B", 0.6298, 0.7781, 0.3849], ["N", 0.8009, 0.4954, 0.3593], ["Al", 0.2609, 0.629, 0.3543], ["N", 0.1916, 0.4268, 0.7906], ["Al", 0.7409, 0.5776, 0.4831], ["N", 0.0634, 0.1238, 0.3376], ["Al", 0.7746, 0.2451, 0.7268], ["N", 0.0514, 0.0974, 0.5471], ["N", 0.3841, 0.199, 0.7818], ["N", 0.0281, 0.9117, 0.2001], ["B", 0.8899, 0.5143, 0.8991], ["N", 0.8336, 0.0149, 0.3366], ["N", 0.7055, 0.774, 0.9639], ["B", 0.5167, 0.9238, 0.0471], ["B", 0.876, 0.405, 0.1248]]}, "run_times": ["r²SCAN and HSE06 on the channel's crystal in our DFT code (8 atoms): 279 s on 16 vCPUs (AMD EPYC).", "melt, quench and vibrations of the glass with PET-MAD, 6 runs (148 atoms): 2,502 to 3,909 s each on 4 vCPUs (AMD EPYC, Intel Xeon).", "r²SCAN relaxation of the glass in our DFT code, 6 runs (148 atoms): 142 to 265 s each on 16 vCPUs (AMD EPYC, Intel Xeon).", "levels of the glass in our DFT code, once with HSE06 and twice with dielectric-dependent PBE0, 6 runs (148 atoms): 156 to 377 s each on 16 vCPUs (AMD EPYC, Intel Xeon).", "melt and quench of the insulator on the channel with PET-MAD, 10 runs (308 atoms): 1,417 to 2,510 s each on 16 vCPUs (AMD EPYC).", "r²SCAN relaxation of the stack in our DFT code, 10 runs (308 atoms): 220 to 495 s each on 16 vCPUs (AMD EPYC, Intel Xeon)."]}